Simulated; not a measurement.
{"formula": "Pb(SeO3)2", "space_group": "P2_1/c", "property": "electric field gradients and quadrupole couplings", "method": {"name": "r²SCAN", "program": "dft", "known_error": "In our tests on 74 crystals, 83 quadrupole couplings of various elements lay typically 10% from the measured ones, and within 25% four times in five, though small ones can be far off."}, "notes": ["The gradients are for atoms at rest. Vzz is the tensor's principal value of largest size. A coupling is the size of eQVzz/h, for the isotope's tabulated quadrupole moment Q (Stone, IAEA, INDC(NDS)-0833, 2021). A site's number counts its element's sites in the structure's order.", "Spin–orbit coupling is left out, which can move the gradients at and beside Pb. In our tests it moved some heavy elements' by next to nothing, and Bi's in Bi₂Se₃ by over half.", "We haven't compared a gradient at Pb with measurement, so the known error doesn't cover it.", "The remaining notes are on the crystal's structure and ground state.", "The gap in r²SCAN is typically 20 to 30% too narrow, by our tests."], "values": {"sites": {"Pb": {"Vzz_1e21_V_per_m2": -6.29, "asymmetry": 0.51}, "Se": {"Vzz_1e21_V_per_m2": -35.1, "asymmetry": 0.08}, "O1": {"Vzz_1e21_V_per_m2": 14.7, "asymmetry": 0.47, "Vzz_axis": "at 14° to its shortest bond (to Se)", "isotope": "17O", "quadrupole_coupling_size_MHz": 9.12, "highest_NQR_line_MHz": 2.63}, "O2": {"Vzz_1e21_V_per_m2": 14.6, "asymmetry": 0.57, "Vzz_axis": "towards a neighbouring Se", "isotope": "17O", "quadrupole_coupling_size_MHz": 9.06, "highest_NQR_line_MHz": 2.57}, "O3": {"Vzz_1e21_V_per_m2": 14.0, "asymmetry": 0.71, "Vzz_axis": "at 12° to its shortest bond (to Se)", "isotope": "17O", "quadrupole_coupling_size_MHz": 8.65, "highest_NQR_line_MHz": 2.4}}}, "structure": {"cell": {"a": 4.866, "b": 8.874, "c": 7.18, "beta": 110.12}, "sites": [["Pb", "2a", 0, 0, 0], ["Se", "4e", 0.363, 0.1537, 0.6893], ["O", "4e", 0.0824, 0.062, 0.7308], ["O", "4e", 0.276, 0.1618, 0.2086], ["O", "4e", 0.3685, 0.6526, 0.58]], "relaxed_in": "r²SCAN", "starting_structure": "a calculated one from the Materials Project"}, "ground_state": {"method": "r²SCAN", "program": "dft", "energy_above_hull_meV_per_atom": 94, "magnetic_order": "none"}, "notes_on_the_results": {"notes": ["By Löwdin's projections, O1's p orbital along the axis of Vzz holds 1.38 electrons, and the two across it 1.78 each on average; O2's p orbital along the axis of Vzz holds 1.38 electrons, and the two across it 1.79 each on average; O3's p orbital along the axis of Vzz holds 1.38 electrons, and the two across it 1.77 each on average. These counts move charge from anions to cations, so they compare only between sites with like neighbours, and to about 0.03 electron. In our tests such counts followed large changes of a gradient, but not always those of about 10%."]}, "run_times": {"this_property": ["r²SCAN single point with electric field gradients (18 atoms, 144 k-points): 9 s on 16 vCPUs (AMD EPYC).", "r²SCAN single point (18 atoms, 144 k-points): 14 s on 16 vCPUs (AMD EPYC).", "Together these used 6.1 vCPU-minutes."]}}